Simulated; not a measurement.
{"property": "formation energy and charge levels of a defect in a 2D semiconductor or insulator", "host": "monolayer MoS₂ (2H)", "formula": "MoS2", "defect": "Na on a site of S", "symbol": "Na_S", "series": ["Atoms on a site of S, in monolayer MoS₂, with what is put in changing", "Monolayers with Na on the site of an anion, with the host changing"], "method": "Plane-wave PAW DFT in our DFT code, on a free-standing monolayer that repeats only in its plane, with no symmetry and no vibrations. r²SCAN+rVV10 made 69 rough relaxations in a cell of 48 sites at one k-point, from different sites, remade bonds, random moves and net spins, and from the lowest neutral shapes among 120 relaxations in a learned potential. The search had no starts from the learned potential PET-MAD. In 3,051 other cases its starts gave a neutral form over 0.1 eV (4% of a typical gap) below the other first starts' in 1.0%, and such a form of another defect in 2.4%. That test covered only neutral states. r²SCAN+rVV10 relaxed the lowest few at each charge in the main cell of 108 sites at Γ, and HSE06, which has no dispersion here, relaxed the lowest few of those, and each charge's shape at the next. r²SCAN+rVV10 also tried HSE06's lowest. rev-vdW-DF2 relaxed only r²SCAN+rVV10's lowest, or failing that HSE06's. Each of these three functionals has its own lattice, which is held. Forces were brought under 0.025 eV/Å. The charges from −2 to +2 were tried. The screened hybrid is a single point on HSE06's structure. It is r²SCAN with a share of exact exchange that follows the sheet's calculated screening, from 6% at short range to 100% at long range. Spin–orbit coupling is only in the values that name it, which are single points with any moment along the normal. Each listed charge's lowest state in the main cell was tested by our DFT code's search for lower electronic states. A charged cell is corrected to a lone defect by our own form of the dielectric-slab correction (after Komsa and others, Phys. Rev. X 4, 031044), with r²SCAN+rVV10's static polarisabilities and the far atoms' potentials.", "lab_check_and_known_error": "This kind missed its lab check for levels, sites and ionisation energies, and passed it for the type of doping. The levels were measured by tunnelling in Mo and W dichalcogenides on substrates, while these sheets are free, and are themselves uncertain by 0.1 to 0.35 eV. With spin–orbit shifts added, HSE06's one-electron levels missed 21 measured depths by 0.30 eV on average (14% of the gap, against a mark of 10%), mostly by being shallower, and ordered 87% of clearly different pairs rightly. Its charge transition levels missed 12 by 0.29 eV (15%), the screened hybrid's by 0.27 (14%), and both ordered only 55% rightly. HSE06 had the measured type of doping in 24 of 26 cases, and the site, shape or spin in 10 of 14, some of them measured on thicker crystals, and two hosts' ionisation energies missed by 3% on average. Before doubtful measurements were set aside those were 25 of 29, 10 of 15 and, for three hosts, 6%. No formation energy was checked against a measurement. In r²SCAN+rVV10, and mostly in Mo and W dichalcogenides, a cell about twice as large moved formation energies and levels by 0.02 eV on average (under 1% of the mean energy or gap), though a shallow carrier's can move by 0.2. In that functional VASP repeated 49 formation energies to 0.02 eV on average (0.7% of their mean size), and 99 levels to under 0.01 eV (0.3% of the gap). In 59 cases from across this kind, a search with three times the starts found an HSE06 state that was over 0.1 eV lower (4% of a typical gap) at 10 of 195 charges, by up to 0.85 eV, though at none in a Mo or W dichalcogenide.", "definitions": "A defect counts as named while its guests stay near their sites and no other atom leaves its own by most of a bond. Other defects of the same atoms, such as swaps, weren't searched in full. Charge transition levels are thermodynamic, between the lowest shapes and spins found at each charge, and include the weakly screened energy of charging a sheet in vacuum. Of the band gaps, only the screened hybrid's and G₀W₀'s have that energy too, so a level just beyond another method's edge (a negative depth) can be inside a free sheet's gap. The screened hybrid's depths can be a few tenths of an eV too large, as its gap is mostly wider than G₀W₀'s and lacks spin–orbit coupling. A substrate or a dielectric would narrow the gap, and make donors and acceptors shallower. A carrier spreads over the cell if its mean weight on the outer half of the atoms is over 60% of that on all. A charge that is only such a carrier isn't counted, and a method that doesn't hold a charge has no value for its levels. A defect that is positive at mid-gap acts as a donor, and one that is negative as an acceptor, while a neutral one may still be a deep trap. There two charges are given where a level lies within 0.1 eV, and a neutral defect's spread carrier counts as given up. The screening length is 2π times the in-plane polarisability. One-electron levels are Kohn–Sham eigenvalues above that method's valence band, aligned by the far atoms with no charge correction. They're among the ten bands on either side of the last filled one, less those that spread over the cell. Without spin or spin–orbit coupling each holds two electrons. HSE06's solid reservoirs have r²SCAN+rVV10's cells, which are scaled to its own minimum unless they hold layers, chains or molecules. In a limit that is rich in one of the host's elements, the monolayer sets the other's, and no further compound is considered. A method in which the monolayer is unstable against its elements has no such limits. Heights count from the bent sheet, and nearest atoms are in Å from the defect's middle, with z along the normal. Moments are Hirshfeld's. A small v is a vacancy.", "notes": ["At the charge +2, r²SCAN+rVV10 didn't hold a further hole at the defect.", "In HSE06 the level to the charge -2 lies well inside the conduction band, and isn't listed."], "host_values": {"lattice_constants_Å": {"HSE06": [3.15], "r²SCAN+rVV10": [3.172], "rev-vdW-DF2": [3.17]}, "bonds_in_HSE06_Å": {"Mo–S": [2.39]}, "band_gap_eV": {"HSE06": 2.22, "screened hybrid": 2.75, "r²SCAN+rVV10": 1.77, "rev-vdW-DF2": 1.73, "r²SCAN+rVV10 with spin–orbit coupling": 1.73, "G₀W₀ from r²SCAN, on HSE06's structure": 2.49}, "valence_band_from_the_vacuum_eV": {"HSE06": -6.38, "screened hybrid": -6.66, "r²SCAN+rVV10": -6.16, "rev-vdW-DF2": -6.16, "r²SCAN+rVV10 with spin–orbit coupling": -6.12}, "static_screening_length_in_r²SCAN+rVV10_Å": 42.2, "formation_energy_eV_per_formula_unit": {"HSE06": -2.92, "r²SCAN+rVV10": -2.78, "rev-vdW-DF2": -2.68}}, "formation_energy_when_neutral_eV": {"from bcc Na and α-S": {"HSE06": 1.59, "r²SCAN+rVV10": 1.55, "rev-vdW-DF2": 1.65}, "on the two limits": "They are lower bounds, since a guest's own compounds with the host's elements may form first, which can raise them by several eV.", "Mo-rich, with Na from bcc Na": {"HSE06": 0.13, "r²SCAN+rVV10": 0.16, "rev-vdW-DF2": 0.32}, "S-rich, with Na from bcc Na": {"HSE06": 1.59, "r²SCAN+rVV10": 1.55, "rev-vdW-DF2": 1.65}}, "charge_with_the_Fermi_level_at_mid_gap": {"HSE06": "0", "screened hybrid": "0", "r²SCAN+rVV10": "0", "rev-vdW-DF2": "0"}, "charges_stable_within_the_gap": {"HSE06": [1, 0, -1], "screened hybrid": [1, 0, -1]}, "charge_transition_levels": [{"transition": "(+1/0)", "from_the_vacuum_eV": {"HSE06": -5.57, "screened hybrid": -5.56, "r²SCAN+rVV10": -5.57, "rev-vdW-DF2": -5.52, "r²SCAN+rVV10 with spin–orbit coupling": -5.56}, "above_the_valence_band_eV": {"HSE06": 0.8, "screened hybrid": 1.1, "r²SCAN+rVV10": 0.59, "rev-vdW-DF2": 0.64, "r²SCAN+rVV10 with spin–orbit coupling": 0.56}, "below_the_conduction_band_eV": {"HSE06": 1.42, "screened hybrid": 1.65, "r²SCAN+rVV10": 1.17, "rev-vdW-DF2": 1.09, "r²SCAN+rVV10 with spin–orbit coupling": 1.17}}, {"transition": "(0/-1)", "from_the_vacuum_eV": {"HSE06": -4.56, "screened hybrid": -4.53, "r²SCAN+rVV10": -4.54, "rev-vdW-DF2": -4.5, "r²SCAN+rVV10 with spin–orbit coupling": -4.54}, "above_the_valence_band_eV": {"HSE06": 1.81, "screened hybrid": 2.13, "r²SCAN+rVV10": 1.62, "rev-vdW-DF2": 1.66, "r²SCAN+rVV10 with spin–orbit coupling": 1.59}, "below_the_conduction_band_eV": {"HSE06": 0.41, "screened hybrid": 0.62, "r²SCAN+rVV10": 0.15, "rev-vdW-DF2": 0.07, "r²SCAN+rVV10 with spin–orbit coupling": 0.14}}], "agreement_of_the_methods": "HSE06, r²SCAN+rVV10 and rev-vdW-DF2 agree on the sign of the formation energy from the elements, and span 0.10 eV, or 6% of the largest. HSE06, screened hybrid, r²SCAN+rVV10 and rev-vdW-DF2 agree on its charge at mid-gap. From the vacuum, the 4 functionals' (+1/0) levels span 0.05 eV, or 2% of HSE06's gap. From the vacuum, the 4 functionals' (0/-1) levels span 0.06 eV, or 3% of HSE06's gap.", "states": [{"charge": 1, "method": "HSE06", "net_spin_μB": 0, "structure": "One Na lies 1.37 Å outwards from a site of S, with 3 Mo at 3.45 Å.", "Bader_charges_e": ["Na +0.90"], "one_electron_levels_in_the_gap_eV": {"HSE06": ["1.58 (×2): empty, 70% on Mo, 29% on S"], "r²SCAN+rVV10 with spin–orbit coupling": ["1.02 (×2): empty", "1.07 (×2): empty"]}, "charge_correction_eV": 0.93, "nearest_atoms": ["Na 0.00 0.00 2.85", "Mo 0.00 -1.76 -0.11", "Mo -1.53 0.88 -0.11", "Mo 1.53 0.88 -0.11", "S 1.53 -2.64 1.49", "S 3.06 -0.01 1.49", "S -1.53 2.65 1.49", "S 1.52 2.65 1.49", "S -3.06 -0.01 1.49", "S -1.54 -2.64 1.49", "S 0.00 0.00 -1.68"]}, {"charge": 0, "method": "HSE06", "net_spin_μB": 1, "structure": "One Na lies 1.17 Å outwards and 0.18 Å sideways from a site of S, with 2 S at 3.12 Å and 3 Mo at 3.29 (×2) and 3.36 Å.", "largest_moments_μB": ["Mo 0.54", "Mo 0.54", "Mo -0.17", "Mo -0.07"], "Bader_charges_e": ["Na +0.88"], "one_electron_levels_in_the_gap_eV": {"HSE06": ["0.73: up, filled, 69% on Mo, 29% on S", "1.89: up, empty, 72% on Mo, 26% on S", "1.95: down, empty, 71% on Mo, 27% on S", "2.12: down, empty, 68% on Mo, 31% on S"], "r²SCAN+rVV10 with spin–orbit coupling": ["0.79: filled", "1.35: empty", "1.43: empty", "1.56: empty"]}, "nearest_atoms": ["Na 0.01 0.09 2.65", "Mo -0.01 -1.83 -0.11", "Mo -1.59 0.78 -0.16", "Mo 1.58 0.78 -0.16", "S 1.53 -2.72 1.49", "S -1.55 -2.72 1.49", "S -1.54 2.54 1.46", "S 1.53 2.54 1.47", "S -3.09 -0.10 1.48", "S 3.08 -0.10 1.48", "S -0.01 -0.08 -1.69"]}, {"charge": -1, "method": "HSE06", "net_spin_μB": 2, "structure": "One Na lies 1.02 Å outwards from a site of S, with 3 Mo at 3.21 Å and 6 S at 3.23 Å.", "largest_moments_μB": ["Mo 0.64", "Mo 0.64", "Mo 0.64", "Mo -0.09", "Mo -0.09", "Mo -0.09"], "Bader_charges_e": ["Na +0.87"], "one_electron_levels_in_the_gap_eV": {"HSE06": ["0.99 (×2): up, filled, 71% on Mo, 27% on S", "0.09: down, filled, 57% on Mo, 43% on S", "0.31: down, filled, 61% on Mo, 28% on S, 11% on Na"], "r²SCAN+rVV10 with spin–orbit coupling": ["0.03: filled", "0.11: filled", "0.23: filled", "1.05: filled", "1.10: filled"]}, "charge_correction_eV": 0.64, "nearest_atoms": ["Na 0.00 0.00 2.48", "Mo -0.01 -1.81 -0.17", "Mo -1.58 0.91 -0.17", "Mo 1.56 0.90 -0.17", "S 1.52 -2.65 1.47", "S -1.54 2.65 1.47", "S -3.07 0.00 1.47", "S 3.05 0.00 1.47", "S 1.52 2.65 1.47", "S -1.54 -2.65 1.47", "S -0.01 0.00 -1.69"], "next_states_found": [{"higher_by_eV": {"HSE06": 0.18}, "net_spin_μB": 0, "structure": "One Na lies 1.02 Å outwards and 0.10 Å sideways from a site of S, with 4 S at 3.16 (×2), 3.20 and 3.22 Å and 3 Mo at 3.17 and 3.24 (×2) Å. Its moments are opposed (a broken-symmetry state), so this isn't a true gap between multiplets."}, {"higher_by_eV": {"HSE06": 0.32}, "net_spin_μB": 0, "structure": "One Na lies 1.04 Å outwards and 0.22 Å sideways from a site of S, with 4 S at 3.08 (×2) and 3.18 (×2) Å and 3 Mo at 3.18 and 3.23 (×2) Å."}]}], "run_times": ["r²SCAN+rVV10 single point in our DFT code (48 atoms): 16 s on 4 vCPUs (AMD EPYC).", "r²SCAN+rVV10 rough relaxations of the search, up to eight in turn, in our DFT code, 20 runs (48 atoms): 42 to 4,262 s each on 4 vCPUs (AMD EPYC, AMD EPYC 9755, Intel Xeon).", "relaxations with a learned potential, and not DFT (48 atoms): 9 s on one shared H100.", "r²SCAN+rVV10 single point in our DFT code, 6 runs (108 atoms): 25 to 104 s each on 16 vCPUs (AMD EPYC, AMD EPYC 9755, Intel Xeon 6975P-C).", "r²SCAN+rVV10 relaxation in our DFT code, 11 runs (108 atoms): 63 to 1,308 s each on 16 vCPUs (AMD EPYC 9755, Intel Xeon 6975P-C).", "HSE06 single point in our DFT code (108 atoms): 13 s on one H200.", "HSE06 relaxation in our DFT code, 11 runs (108 atoms): 10 to 31 s each on one H100.", "HSE06 search for a lower electronic state in our DFT code, 4 runs (108 atoms): 30 to 35 s each on one H100.", "r²SCAN+rVV10 search for a lower electronic state in our DFT code, 5 runs (108 atoms): 318 to 1,111 s each on 16 vCPUs (AMD EPYC 9755).", "screened hybrid single point in our DFT code (108 atoms): 22 s on one H200.", "screened hybrid single point with a search for a lower electronic state in our DFT code, 4 runs (108 atoms): 44 to 107 s each on one H100.", "rev-vdW-DF2 single point in our DFT code (108 atoms): 21 s on 16 vCPUs (AMD EPYC).", "rev-vdW-DF2 relaxation with a search for a lower electronic state in our DFT code, 4 runs (108 atoms): 72 to 254 s each on 16 vCPUs (AMD EPYC 9755, Intel Xeon 6975P-C).", "r²SCAN+rVV10 spin–orbit single point in our DFT code (108 atoms): 10 s on one H200.", "r²SCAN+rVV10 spin–orbit single point with a search for a lower electronic state in our DFT code, 4 runs (108 atoms): 21 to 36 s each on one H100."]}